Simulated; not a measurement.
{"formula": "Cs4Ag3NpBr12", "space_group": "Im-3m", "property": "Mössbauer parameters", "of": {"nucleus": "237Np"}, "method": {"name": "r²SCAN", "program": "dft", "known_error": "In our tests its isomer shifts missed 6 measured ones by 6 mm/s on average, of a range of 92."}, "notes": ["The parameters are for atoms at rest. They are calculated with harder PAW data than usual. Velocities are for the γ ray of 59.54 keV. They are calculated without the U, on the structure and in the magnetic order that r²SCAN+U gave.", "The isomer shift is against NpAl₂, from the density at the nucleus by a straight line that is fitted to the measured shifts of 6 sites. So few sites, of which only one is in a metal, make the known error itself unsure. The one of Np(VI) was missed by 16 mm/s when it was left out of the fit.", "The remaining notes are on the crystal's structure and ground state.", "The ground state's moments on neptunium are the spins alone, without the orbital moments that spin–orbit coupling brings. The real moments on neptunium, and their order, may be quite different, or they may vanish.", "r²SCAN+U can choose the wrong magnetic order, or give one to a crystal that really has none."], "caution": "The crystal's structure or ground state is in some doubt; see the notes after the results.", "structure": {"cell": {"a": 11.169}, "sites": [["Cs", "8c", 0.25, 0.25, 0.25], ["Ag", "6b", 0, 0.5, 0.5], ["Np", "2a", 0, 0, 0], ["Br", "12d", 0.25, 0, 0.5], ["Br", "12e", 0.2454, 0, 0]], "relaxed_in": "r²SCAN+U (U = 1 eV on Np)", "starting_structure": "a calculated one from the Alexandria database"}, "values": {"sites": {"Np": {"isomer_shift_mm_per_s": 0, "quadrupole_coupling_mm_per_s": 0}}}, "ground_state": {"method": "r²SCAN+U", "program": "dft", "energy_above_hull_meV_per_atom": 19, "magnetic_order": "ferromagnetic", "kind_of_order_is_decided_in_this_method": false}, "notes_on_the_results": {"notes": ["No hyperfine field is given, since at Np it usually comes mostly from the 5f electrons' orbital moment, which needs spin–orbit coupling.", "The remaining notes are on the crystal's structure and ground state.", "The magnetic order is undecided, since the lowest states are too close to rank with confidence.", "The electrons with a U may settle in several states, and this is the lowest that a search found in this cell.", "The crystal comes out as a metal with its U, which suits insulators: a U favours moments, and an order of charges or orbitals that would open a gap can be missed."]}, "run_times": {"this_property": ["r²SCAN single point (20 atoms, 3×3×3 k-mesh, spin-polarised): 81 s on 4 vCPUs (Intel Xeon).", "r²SCAN single point (20 atoms, 5×5×5 k-mesh, spin-polarised): 44 s on 16 vCPUs (Intel Xeon).", "r²SCAN single point with electric field gradients, 2 runs (20 atoms, spin-polarised, 800 eV cutoff): 3.8 min (5×5×5 k-mesh) and 4.7 min (7×7×7 k-mesh) on 16 vCPUs (Intel Xeon).", "Together these used 2.5 vCPU-hours."]}}